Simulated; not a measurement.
{"material": "amorphous SiO₂/largely crystalline HfO₂ with an oxide layer of 75% Ba and 25% Ca", "family": "dipole layers between amorphous silica and largely crystalline hafnia", "design": {"dopant": "Ca", "codopant": "Ba", "share": 75}, "added_cations_1e14_per_cm2": {"Ba": 5.44, "Ca": 1.81}, "method": "Learned potentials made this structure. NEP89 quenched the two films, and PET-MAD relaxed them, and then, with every mass set to 25 u, melted the middle of the stack at 5000 K, held it at 3200 K for 4.5 ps, cooled it to 1400 K in 9 ps and then to 100 K, and relaxed it. r²SCAN at 500 eV (PAW, Γ point, dipole correction) then relaxed it for up to 12 steps, towards 0.12 eV/Å. Atoms tagged 0 stayed where the potentials put them, and those tagged 2 moved as one body. The undoped stacks' and crystalline oxides' values were calculated beforehand in the DFT code, with the same PAW files. A threshold shift is the vacuum step of a blank, which is the same stack with a layer of HfO₂, less this stack's.", "check_against_measurements": "This method missed its check: for six elements, differences between mean shifts were 0.32 V off, where 0.25 was allowed and predicting no change gives 0.44. That supports a large change's direction, and not its size. The other quantities are unchecked. No measured shift was compared for Ba. No measured shift was compared for Ca.", "limits": "There is no silicon channel, gate metal or fixed charge, and the layer was put at the interface by hand. The potentials have no explicit long-range electrostatics. PET-MAD's energies favour large dipoles more than r²SCAN's do, so it probably exaggerates differences between layers. The slab's free faces can set its gap. The melt's height is fixed by an assumed volume for each oxide, which the added thickness mostly repeats.", "note": "This is one small glass. Its step scatters from glass to glass by 0.6 to 1.2 V, depending on the layer, so only the mean of many is a prediction. A state's shares are as the DFT code divides it among the atoms, and another division would give other shares.", "zero_of_the_shifts": "The blank only adds HfO₂ to HfO₂, which should shift nothing, yet its vacuum step lies 0.26 ± 0.05 V from that of the stack with no layer, for an unknown cause. So the zero of these shifts is unsure by about that much, and those from the blank were mostly more negative than the measured ones.", "threshold_shift_of_all_cells_V": {"mean": -1.33, "standard_error": 0.085, "cells": 128, "mean_from_the_stack_with_no_layer": -1.065}, "r2SCAN": {"vacuum_step_hafnia_less_silica_eV": -0.261, "slab_gap_eV": 4.437, "highest_filled_state_shares": {"O": 0.95, "Si": 0.0, "Hf": 0.03, "Ca": 0.0, "Ba": 0.01}, "lowest_empty_state_shares": {"O": 0.39, "Si": 0.0, "Hf": 0.61, "Ca": 0.0, "Ba": 0.0}, "threshold_shift_V": -1.667, "largest_force_left_eV_per_angstrom": 0.079, "dopants": {"Ba": {"effective_coordination_number": 5.8, "oxygen_bond_angstrom": 2.705, "share_of_its_oxygens_on_Si": 0.53, "share_of_its_oxygens_on_Hf": 0.53}, "Ca": {"effective_coordination_number": 4.54, "oxygen_bond_angstrom": 2.285, "share_of_its_oxygens_on_Si": 0.5, "share_of_its_oxygens_on_Hf": 0.5}}, "Si_O_Si_bridges": 43, "oxygens_on_one_Si": 10, "O_O_bonds": 0}, "structure_from_the_learned_potentials": {"cell_angstrom": [10.5, 10.5, 29.0], "elements": "O O O O Si O O Si Si Si O O Si O O O O Si Si O O O O O Si Si O Si O O O O O Si Si Si O Si Si Si Si O O O O O O Si O O O O O O O O O O Si Si Si O O Si O O Si O O O Si O O O O O Hf O O Hf O O O O Hf O O O O O O O Hf O Hf O Hf O O Hf O O Hf Hf Hf Hf O Hf Hf O O Hf O O Hf O O O O O O Hf Hf O Hf O O O O O Hf Hf Hf O O Hf O Hf O O Hf O O O Ca O Ba Ba Ca Ba Ba O Ba O Ba O O O O O", "tags": "1011010000011000100100010110010101111111100011011001010111101110100100012111122221221221111122111222111211122112121221212111211212122222122112221111111111111111", "positions_angstrom": [[2.48, 6.798, 10.158], [8.428, 9.501, 7.19], [1.333, 2.441, 9.326], [9.409, 4.322, 12.21], [6.46, 1.243, 5.713], [7.49, 6.112, 12.726], [7.334, 5.438, 5.43], [0.918, 10.482, 6.227], [5.293, 10.36, 7.958], [8.407, 6.592, 5.889], [3.147, 2.494, 5.796], [7.12, 3.956, 11.041], [5.908, 8.946, 10.338], [2.041, 4.934, 5.766], [6.105, 4.55, 7.68], [6.341, 0.931, 7.306], [5.316, 10.297, 9.574], [0.314, 2.493, 8.04], [7.405, 8.448, 7.885], [1.476, 10.386, 9.904], [0.814, 1.424, 6.95], [8.409, 8.034, 5.058], [5.873, 8.886, 7.497], [4.612, 5.204, 9.875], [0.693, 5.272, 6.634], [1.67, 0.816, 13.369], [2.388, 1.619, 14.59], [3.574, 0.929, 5.842], [9.287, 2.164, 8.433], [5.315, 2.784, 9.585], [3.861, 0.274, 7.317], [1.952, 9.754, 13.317], [2.281, 0.068, 5.329], [0.455, 9.499, 8.99], [0.251, 5.186, 11.907], [7.828, 4.597, 12.394], [7.291, 3.622, 13.62], [1.058, 6.547, 9.426], [9.025, 1.199, 9.718], [6.734, 2.065, 13.695], [9.384, 0.397, 14.491], [7.872, 6.982, 7.381], [10.147, 10.115, 5.279], [5.003, 0.852, 5.043], [6.248, 9.028, 11.872], [0.294, 7.998, 9.582], [0.218, 3.897, 7.299], [6.458, 2.508, 10.734], [2.038, 1.54, 11.901], [9.927, 5.966, 5.863], [1.153, 6.205, 7.862], [4.828, 7.803, 9.942], [7.592, 0.254, 5.053], [0.101, 6.659, 12.612], [3.555, 4.084, 7.807], [7.523, 1.387, 10.207], [4.096, 6.495, 12.157], [5.962, 1.934, 12.197], [1.173, 1.372, 10.554], [6.264, 4.364, 6.048], [4.059, 6.544, 10.566], [9.496, 10.178, 9.325], [0.25, 5.438, 10.258], [4.898, 4.13, 8.72], [10.08, 1.495, 10.926], [6.743, 2.852, 5.598], [3.355, 4.049, 6.181], [1.537, 4.512, 12.529], [0.94, 9.397, 7.431], [4.732, 4.597, 5.493], [8.635, 9.6, 5.58], [7.327, 8.521, 9.515], [4.506, 9.549, 22.141], [8.128, 6.206, 18.053], [3.258, 0.941, 20.325], [9.802, 3.825, 15.452], [7.21, 5.93, 19.776], [7.275, 0.803, 23.901], [1.977, 9.547, 21.935], [0.735, 2.549, 23.523], [7.274, 7.805, 23.913], [4.928, 5.167, 15.231], [7.274, 4.298, 23.907], [4.831, 4.303, 23.95], [4.282, 7.849, 18.463], [4.831, 7.797, 23.952], [4.51, 2.551, 22.136], [8.108, 7.837, 20.218], [6.141, 1.217, 19.606], [5.734, 9.23, 18.628], [3.337, 4.128, 20.345], [4.389, 7.656, 16.476], [5.98, 2.55, 23.53], [9.753, 9.549, 22.144], [4.716, 2.655, 19.831], [2.035, 4.256, 15.716], [7.771, 2.596, 19.77], [4.833, 0.802, 23.952], [7.226, 6.058, 21.952], [5.978, 9.549, 23.533], [3.083, 9.586, 18.143], [3.003, 7.898, 20.235], [9.843, 0.698, 18.214], [0.729, 6.05, 23.526], [1.809, 2.562, 19.457], [9.528, 7.717, 18.217], [8.449, 9.602, 18.156], [3.392, 7.8, 22.421], [5.974, 6.05, 23.533], [10.315, 7.266, 16.52], [8.504, 4.357, 20.374], [8.639, 7.801, 22.434], [0.838, 4.237, 19.506], [7.224, 9.551, 21.948], [1.833, 5.903, 19.796], [4.509, 6.052, 22.133], [10.087, 4.303, 23.954], [0.934, 2.052, 17.611], [2.028, 7.803, 23.899], [2.876, 6.189, 18.099], [9.755, 6.053, 22.14], [0.807, 2.668, 15.71], [7.223, 9.698, 19.764], [8.608, 0.745, 20.256], [3.395, 4.301, 22.418], [2.335, 6.877, 14.768], [5.44, 6.553, 19.398], [1.981, 2.552, 21.935], [6.225, 3.875, 19.258], [2.028, 4.297, 23.892], [1.951, 9.742, 19.745], [3.396, 0.8, 22.418], [8.642, 4.302, 22.433], [10.088, 0.801, 23.952], [9.757, 2.553, 22.14], [0.733, 9.547, 23.525], [0.678, 0.935, 19.836], [8.645, 0.801, 22.43], [2.028, 0.798, 23.889], [8.521, 2.266, 18.009], [3.337, 5.836, 16.112], [1.978, 6.056, 21.939], [10.086, 7.798, 23.957], [7.23, 2.556, 21.946], [0.284, 5.777, 14.886], [9.405, 9.357, 14.159], [8.82, 8.38, 11.905], [1.506, 9.06, 15.955], [2.142, 7.603, 12.67], [5.681, 7.42, 13.992], [7.42, 4.188, 16.354], [3.588, 2.495, 18.271], [4.868, 0.62, 16.947], [0.106, 1.254, 13.729], [3.743, 3.688, 13.352], [5.699, 1.972, 14.886], [0.32, 7.082, 19.567], [7.995, 1.075, 13.934], [9.864, 0.733, 16.041], [0.458, 9.421, 18.354]]}, "structure_after_r2SCAN": {"cell_angstrom": [10.5, 10.5, 29.0], "elements": "O O O O Si O O Si Si Si O O Si O O O O Si Si O O O O O Si Si O Si O O O O O Si Si Si O Si Si Si Si O O O O O O Si O O O O O O O O O O Si Si Si O O Si O O Si O O O Si O O O O O Hf O O Hf O O O O Hf O O O O O O O Hf O Hf O Hf O O Hf O O Hf Hf Hf Hf O Hf Hf O O Hf O O Hf O O O O O O Hf Hf O Hf O O O O O Hf Hf Hf O O Hf O Hf O O Hf O O O Ca O Ba Ba Ca Ba Ba O Ba O Ba O O O O O", "tags": "1011010000011000100100010110010101111111100011011001010111101110100100012111122221221221111122111222111211122112121221212111211212122222122112221111111111111111", "positions_angstrom": [[2.473, 6.764, 10.146], [8.428, 9.501, 7.19], [1.344, 2.464, 9.308], [9.375, 4.293, 12.13], [6.46, 1.243, 5.713], [7.47, 6.117, 12.632], [7.334, 5.438, 5.43], [0.918, 10.482, 6.227], [5.293, 10.36, 7.958], [8.407, 6.592, 5.889], [3.147, 2.494, 5.796], [7.12, 3.945, 10.93], [5.889, 8.936, 10.332], [2.041, 4.934, 5.766], [6.105, 4.55, 7.68], [6.341, 0.931, 7.306], [5.303, 10.287, 9.569], [0.314, 2.493, 8.04], [7.405, 8.448, 7.885], [1.482, 10.411, 9.886], [0.814, 1.424, 6.95], [8.409, 8.034, 5.058], [5.873, 8.886, 7.497], [4.616, 5.184, 9.895], [0.693, 5.272, 6.634], [1.634, 0.861, 13.323], [2.327, 1.631, 14.574], [3.574, 0.929, 5.842], [9.287, 2.164, 8.433], [5.301, 2.752, 9.507], [3.861, 0.274, 7.317], [1.87, 9.795, 13.24], [2.281, 0.068, 5.329], [0.462, 9.513, 8.992], [0.225, 5.138, 11.812], [7.8, 4.599, 12.292], [7.192, 3.655, 13.497], [1.048, 6.547, 9.418], [9.026, 1.195, 9.714], [6.639, 2.103, 13.56], [9.268, 0.48, 14.308], [7.872, 6.982, 7.381], [10.147, 10.115, 5.279], [5.003, 0.852, 5.043], [6.232, 9.028, 11.86], [0.32, 8.014, 9.585], [0.218, 3.897, 7.299], [6.438, 2.5, 10.656], [2.056, 1.57, 11.871], [9.927, 5.966, 5.863], [1.153, 6.205, 7.862], [4.822, 7.785, 9.932], [7.592, 0.254, 5.053], [0.086, 6.604, 12.529], [3.555, 4.084, 7.807], [7.516, 1.367, 10.182], [4.068, 6.519, 12.164], [5.856, 1.963, 12.085], [1.181, 1.4, 10.536], [6.264, 4.364, 6.048], [4.051, 6.531, 10.572], [9.496, 10.174, 9.315], [0.17, 5.446, 10.173], [4.898, 4.13, 8.72], [10.089, 1.505, 10.905], [6.743, 2.852, 5.598], [3.355, 4.049, 6.181], [1.537, 4.422, 12.292], [0.94, 9.397, 7.431], [4.732, 4.597, 5.493], [8.635, 9.6, 5.58], [7.315, 8.519, 9.51], [4.055, 9.825, 21.892], [7.635, 6.499, 17.785], [2.846, 1.209, 20.07], [9.616, 3.927, 15.244], [6.776, 6.186, 19.532], [6.824, 1.079, 23.652], [1.526, 9.824, 21.686], [0.284, 2.826, 23.274], [6.824, 8.081, 23.664], [4.754, 5.273, 15.134], [6.824, 4.574, 23.658], [4.381, 4.58, 23.7], [3.881, 8.077, 18.258], [4.381, 8.073, 23.703], [4.06, 2.828, 21.887], [7.683, 8.101, 19.967], [5.726, 1.487, 19.348], [5.292, 9.486, 18.428], [2.903, 4.397, 20.097], [4.131, 7.79, 16.29], [5.529, 2.826, 23.281], [9.303, 9.825, 21.895], [4.309, 2.942, 19.589], [1.854, 4.341, 15.534], [7.356, 2.85, 19.524], [4.382, 1.078, 23.703], [6.775, 6.334, 21.703], [5.528, 9.825, 23.284], [2.668, 9.804, 17.896], [2.566, 8.154, 19.997], [9.457, 0.915, 18.016], [0.279, 6.326, 23.277], [1.398, 2.818, 19.249], [9.081, 7.962, 17.998], [8.016, 9.859, 17.907], [2.941, 8.076, 22.172], [5.524, 6.327, 23.284], [9.874, 7.432, 16.323], [8.065, 4.624, 20.119], [8.188, 8.078, 22.185], [0.411, 4.481, 19.246], [6.774, 9.827, 21.699], [1.388, 6.149, 19.556], [4.058, 6.328, 21.884], [9.636, 4.58, 23.705], [0.569, 2.258, 17.418], [1.577, 8.079, 23.65], [2.431, 6.455, 17.848], [9.304, 6.329, 21.891], [0.609, 2.779, 15.512], [6.8, 9.967, 19.518], [8.186, 1.004, 20.013], [2.944, 4.577, 22.169], [2.075, 6.95, 14.665], [4.985, 6.775, 19.22], [1.531, 2.828, 21.686], [5.822, 4.139, 18.973], [1.578, 4.573, 23.643], [1.553, 10.0, 19.51], [2.946, 1.076, 22.169], [8.192, 4.578, 22.184], [9.637, 1.077, 23.703], [9.307, 2.83, 21.891], [0.283, 9.824, 23.276], [0.268, 1.179, 19.628], [8.194, 1.077, 22.181], [1.577, 1.074, 23.64], [8.161, 2.504, 17.788], [3.117, 5.946, 15.975], [1.528, 6.332, 21.69], [9.635, 8.074, 23.708], [6.78, 2.832, 21.697], [0.04, 5.904, 14.819], [9.365, 9.441, 13.978], [8.808, 8.314, 11.809], [1.172, 9.137, 15.817], [2.087, 7.644, 12.599], [5.681, 7.492, 14.008], [7.212, 4.353, 16.169], [3.193, 2.78, 18.037], [4.41, 0.87, 16.726], [0.061, 1.336, 13.641], [3.705, 3.744, 13.272], [5.618, 2.032, 14.759], [-0.147, 7.278, 19.329], [7.902, 1.107, 13.679], [9.592, 0.855, 15.865], [0.038, 9.63, 18.17]]}, "run_times": ["melt and quench of 2 cells with the learned potential PET-MAD, 64 runs (160 atoms): 2,040 to 4,809 s each on 4 vCPUs (AMD EPYC, Intel Xeon).", "r²SCAN relaxation, 128 runs (160 atoms): 93 to 1,182 s each on 16 vCPUs (AMD EPYC, Intel Xeon).", "HSE06 single point, 4 runs (160 atoms): 399 to 710 s each on 16 vCPUs (AMD EPYC, Intel Xeon)."]}